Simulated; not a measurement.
{"formula": "C28H26N4NiO10", "space_group": "P-1", "property": "electric field gradients and quadrupole couplings", "method": {"name": "r²SCAN+rVV10", "program": "our DFT code", "known_error": "In our tests on 74 crystals, none a known magnet or with a U, 83 quadrupole couplings lay typically 10% from the measured ones, but small ones can be far off, and in four salts with nearly degenerate d orbitals Fe's Mössbauer splittings were mostly 1.6 to 3 times too large."}, "notes": ["The gradients are for atoms at rest. Vzz is the tensor's principal value of largest size. A coupling is the size of eQVzz/h, for the isotope's tabulated quadrupole moment Q (Stone, IAEA, INDC(NDS)-0833, 2021). A site's number counts its element's sites in the structure's order.", "The gradient at Ni is less sure than the known error says. In our repeats of gradients over 0.3 × 10²¹ V/m² that passed our other checks, our DFT code's and VASP's sizes differed by over a quarter at 17 of 48 sites of Ni and 12 of 44 of Ir, against 4% of all others.", "The gradients are those of the magnetic state, whose order, uneven filling of the orbitals or slight distortion can give a site a gradient or an asymmetry that the structure's symmetry forbids. Where it makes a site's atoms differ, the largest is given. An NQR line leaves out the hyperfine field of that order, which would split it.", "Our tests had no ²H, and no ¹⁴N in a molecule. Where water or a CH₃, NH₃ or NH₄ group turns, a measured coupling is an average, and can be far smaller.", "The remaining notes are on the crystal's structure and ground state.", "Without a U, the gap in r²SCAN+rVV10 of a compound with moments on an open d shell can be several times too narrow.", "r²SCAN+rVV10 can choose the wrong magnetic order, or give one to a crystal that really has none."], "caution": "Some of these results are doubtful; see the notes after them.", "values": {"sites": {"N1": {"Vzz_1e21_V_per_m2": -7.11, "asymmetry": 0.23, "Vzz_axis": "at 59° to its shortest bond (to C)", "isotope": "14N", "quadrupole_coupling_size_MHz": 3.51, "highest_NQR_line_MHz": 2.84}, "N2": {"Vzz_1e21_V_per_m2": -5.9, "asymmetry": 0.34, "Vzz_axis": "at 86° to the line to its nearest atom, an H", "isotope": "14N", "quadrupole_coupling_size_MHz": 2.92, "highest_NQR_line_MHz": 2.43}, "H1": {"Vzz_1e21_V_per_m2": 2.89, "asymmetry": 0.04, "isotope": "2H", "quadrupole_coupling_size_MHz": 0.2, "highest_NQR_line_MHz": 0.152}, "H2": {"Vzz_1e21_V_per_m2": 2.82, "asymmetry": 0.06, "isotope": "2H", "quadrupole_coupling_size_MHz": 0.195, "highest_NQR_line_MHz": 0.149}, "H3": {"Vzz_1e21_V_per_m2": 2.9, "asymmetry": 0.04, "isotope": "2H", "quadrupole_coupling_size_MHz": 0.2, "highest_NQR_line_MHz": 0.152}, "H4": {"Vzz_1e21_V_per_m2": 2.87, "asymmetry": 0.05, "isotope": "2H", "quadrupole_coupling_size_MHz": 0.199, "highest_NQR_line_MHz": 0.151}, "H5": {"Vzz_1e21_V_per_m2": 2.71, "asymmetry": 0.06, "isotope": "2H", "quadrupole_coupling_size_MHz": 0.187, "highest_NQR_line_MHz": 0.143}, "H6": {"Vzz_1e21_V_per_m2": 2.85, "asymmetry": 0.14, "isotope": "2H", "quadrupole_coupling_size_MHz": 0.197, "highest_NQR_line_MHz": 0.154}, "H7": {"Vzz_1e21_V_per_m2": 2.83, "asymmetry": 0.05, "isotope": "2H", "quadrupole_coupling_size_MHz": 0.196, "highest_NQR_line_MHz": 0.149}, "H8": {"Vzz_1e21_V_per_m2": 3.34, "asymmetry": 0.17, "isotope": "2H", "quadrupole_coupling_size_MHz": 0.231, "highest_NQR_line_MHz": 0.183}, "H9": {"Vzz_1e21_V_per_m2": 2.42, "asymmetry": 0.04, "isotope": "2H", "quadrupole_coupling_size_MHz": 0.167, "highest_NQR_line_MHz": 0.127}, "H10": {"Vzz_1e21_V_per_m2": 3.81, "asymmetry": 0.09, "isotope": "2H", "quadrupole_coupling_size_MHz": 0.264, "highest_NQR_line_MHz": 0.204}, "H11": {"Vzz_1e21_V_per_m2": 2.78, "asymmetry": 0.06, "isotope": "2H", "quadrupole_coupling_size_MHz": 0.192, "highest_NQR_line_MHz": 0.147}, "H12": {"Vzz_1e21_V_per_m2": 2.86, "asymmetry": 0.04, "isotope": "2H", "quadrupole_coupling_size_MHz": 0.198, "highest_NQR_line_MHz": 0.15}, "H13": {"Vzz_1e21_V_per_m2": 2.96, "asymmetry": 0.2, "isotope": "2H", "quadrupole_coupling_size_MHz": 0.204, "highest_NQR_line_MHz": 0.164}, "Ni": {"Vzz_1e21_V_per_m2": -5.87, "asymmetry": 0.2, "isotope": "61Ni", "quadrupole_coupling_size_MHz": 23.0, "highest_NQR_line_MHz": 11.6}, "C1": {"Vzz_1e21_V_per_m2": 3.86, "asymmetry": 0.06}, "C2": {"Vzz_1e21_V_per_m2": 3.62, "asymmetry": 0.33}, "C3": {"Vzz_1e21_V_per_m2": 3.18, "asymmetry": 0.13}, "C4": {"Vzz_1e21_V_per_m2": 3.09, "asymmetry": 0.02}, "C5": {"Vzz_1e21_V_per_m2": 3.51, "asymmetry": 0.8}, "C6": {"Vzz_1e21_V_per_m2": 3.44, "asymmetry": 0.75}, "C7": {"Vzz_1e21_V_per_m2": 2.4, "asymmetry": 0.44}, "C8": {"Vzz_1e21_V_per_m2": 2.9, "asymmetry": 0.35}, "C9": {"Vzz_1e21_V_per_m2": 3.37, "asymmetry": 0.08}, "C10": {"Vzz_1e21_V_per_m2": 3.59, "asymmetry": 0.26}, "C11": {"Vzz_1e21_V_per_m2": 3.4, "asymmetry": 0.08}, "C12": {"Vzz_1e21_V_per_m2": 2.74, "asymmetry": 0.29}, "C13": {"Vzz_1e21_V_per_m2": 5.05, "asymmetry": 0.12}, "C14": {"Vzz_1e21_V_per_m2": 3.61, "asymmetry": 0.05}, "O1": {"Vzz_1e21_V_per_m2": -12.3, "asymmetry": 0.59, "isotope": "17O", "quadrupole_coupling_size_MHz": 7.59, "highest_NQR_line_MHz": 2.15}, "O2": {"Vzz_1e21_V_per_m2": -11.7, "asymmetry": 0.71, "isotope": "17O", "quadrupole_coupling_size_MHz": 7.26, "highest_NQR_line_MHz": 2.01}, "O3": {"Vzz_1e21_V_per_m2": -12.1, "asymmetry": 0.91, "isotope": "17O", "quadrupole_coupling_size_MHz": 7.48, "highest_NQR_line_MHz": 2.01}, "O4": {"Vzz_1e21_V_per_m2": -13.8, "asymmetry": 0.54, "isotope": "17O", "quadrupole_coupling_size_MHz": 8.57, "highest_NQR_line_MHz": 2.45}, "O5": {"Vzz_1e21_V_per_m2": -18.2, "asymmetry": 0.4, "isotope": "17O", "quadrupole_coupling_size_MHz": 11.2, "highest_NQR_line_MHz": 3.28}}}, "structure": {"cell": {"a": 7.745, "b": 9.528, "c": 9.771, "alpha": 76.6, "beta": 71.56, "gamma": 85.95}, "sites": [["N", "2i", 0.002, 0.912, 0.2113], ["N", "2i", 0.3295, 0.8658, 0.5629], ["H", "2i", -0.0093, 0.5161, 0.1826], ["H", "2i", 0.0162, 0.7444, 0.6065], ["H", "2i", 0.195, 0.6464, 0.2648], ["H", "2i", 0.2476, 0.2986, 0.4712], ["H", "2i", 0.2487, 0.1879, 0.727], ["H", "2i", 0.2215, 0.8347, 0.8914], ["H", "2i", 0.254, 1.0005, 0.1689], ["H", "2i", 0.2307, 0.8043, 0.6448], ["H", "2i", 0.3247, 0.4811, 0.7498], ["H", "2i", 0.3557, 0.9667, 0.844], ["H", "2i", 0.3833, 0.6587, 0.8525], ["H", "2i", 0.4155, 0.2125, 0.0616], ["H", "2i", 0.4284, 0.9045, 0.5935], ["Ni", "1a", 0, 0, 0], ["C", "2i", 0.0139, 0.7925, 0.4952], ["C", "2i", 0.0604, 0.2676, 0.0866], ["C", "2i", 0.1281, 0.4788, 0.1753], ["C", "2i", 0.1338, 0.2325, 0.5474], ["C", "2i", 0.1355, 0.1705, 0.6901], ["C", "2i", 0.1448, 0.9352, 0.2521], ["C", "2i", 0.1566, 0.8787, 0.3933], ["C", "2i", 0.1897, 0.3549, 0.1199], ["C", "2i", 0.2403, 0.5506, 0.2218], ["C", "2i", 0.3195, 0.9176, 0.4271], ["C", "2i", 0.3668, 0.3062, 0.1076], ["C", "2i", 0.4156, 0.498, 0.2147], ["C", "2i", 0.4627, 0.4327, 0.7317], ["C", "2i", 0.4786, 0.3771, 0.1561], ["O", "2i", 0.107, 0.7197, 0.8475], ["O", "2i", 0.1267, 0.1834, 0.0008], ["O", "2i", 0.2597, 0.9135, 0.9268], ["O", "2i", 0.4373, 1.0001, 0.3306], ["O", "2i", 0.4955, 0.6679, 0.329]], "relaxed_in": "r²SCAN+rVV10", "starting_structure": "a measured one from the Crystallography Open Database"}, "ground_state": {"method": "r²SCAN+rVV10", "program": "our DFT code", "energy_above_hull_meV_per_atom": 183, "magnetic_order": "ferromagnetic", "kind_of_order_is_decided_in_this_method": false}, "notes_on_the_results": {"notes": ["By Löwdin's projections, N1's p orbital along the axis of Vzz holds 1.56 electrons, and the two across it 1.19 each on average; N2's p orbital along the axis of Vzz holds 1.61 electrons, and the two across it 1.30 each on average. These counts move charge from anions to cations, so they compare only between sites with like neighbours, and to about 0.03 electron. In our tests such counts followed large changes of a gradient, but not always those of about 10%.", "Where the asymmetry is near 1, Vzz's sign and axis say little.", "The remaining notes are on the crystal's structure and ground state.", "The magnetic order is undecided, since the lowest states are too close to rank with confidence. The spins lie 7.7 Å or more apart and hardly couple, so they would be paramagnetic at all but the lowest temperatures."]}, "run_times": {"this_property": ["Our DFT code, r²SCAN+rVV10 single point with electric field gradients (69 atoms, 72 k-points, spin-polarised): 2.2 min on 16 vCPUs (Intel Xeon).", "Our DFT code, r²SCAN+rVV10 single point (69 atoms, 72 k-points, spin-polarised): 2.0 min on 16 vCPUs (AMD EPYC).", "Together these used 66 vCPU-minutes."]}}